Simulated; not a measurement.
{"formula": "LiBa4AuO6", "space_group": "Cmcm", "property": "electric field gradients and quadrupole couplings", "method": {"name": "r²SCAN", "program": "dft", "known_error": "These runs use's own PAW data, which differ from the ground state's."}, "notes": ["The gradients are for atoms at rest. Vzz is the tensor's principal value of largest size. A coupling is the size of eQVzz/h, for the isotope's tabulated quadrupole moment Q (Stone, IAEA, INDC(NDS)-0833, 2021). A site's number counts its element's sites in the structure's order.", "Spin–orbit coupling is left out, which can move the gradients at and beside Au. In our tests it moved some heavy elements' by next to nothing, and Bi's in Bi₂Se₃ by over half.", "The remaining notes are on the crystal's structure and ground state.", "In our tests on compounds of Rh, Ir, Pd, Pt or Au with oxygen or a halogen, the gap in r²SCAN was typically 30 to 50% narrower than HSE06's, which may itself be too wide."], "caution": "Some of these results are doubtful; see the notes after them.", "structure": {"cell": {"a": 13.243, "b": 5.752, "c": 11.248}, "sites": [["Li", "4c", 0, 0.4741, 0.25], ["Ba", "8e", 0.3538, 0, 0], ["Ba", "8g", 0.1497, 0.0386, 0.25], ["Au", "4a", 0, 0, 0], ["O", "8e", 0.1531, 0, 0], ["O", "8f", 0, 0.2682, 0.1121], ["O", "8g", 0.1535, 0.5845, 0.25]], "relaxed_in": "r²SCAN", "starting_structure": "a guess, made by putting other elements into another crystal's structure, and relaxing or resizing it with learned potentials"}, "values": {"sites": {"Li": {"Vzz_1e21_V_per_m2": -0.21, "asymmetry": 0.11, "isotope": "7Li", "quadrupole_coupling_size_MHz": 0.202, "highest_NQR_line_MHz": 0.101}, "Ba1": {"Vzz_1e21_V_per_m2": -3.9, "asymmetry": 0.23, "isotope": "137Ba", "quadrupole_coupling_size_MHz": 22.2, "highest_NQR_line_MHz": 11.2}, "Ba2": {"Vzz_1e21_V_per_m2": -10.1, "asymmetry": 0.92, "isotope": "137Ba", "quadrupole_coupling_size_MHz": 57.4, "highest_NQR_line_MHz": 32.5}, "Au": {"Vzz_1e21_V_per_m2": 30.9, "asymmetry": 0.35, "Vzz_axis": "at 89° to its shortest bond (to O)", "isotope": "197Au", "quadrupole_coupling_size_MHz": 409, "highest_NQR_line_MHz": 209}, "O1": {"Vzz_1e21_V_per_m2": 13.6, "asymmetry": 0.12, "isotope": "17O", "quadrupole_coupling_size_MHz": 8.39, "highest_NQR_line_MHz": 2.51}, "O2": {"Vzz_1e21_V_per_m2": 13.7, "asymmetry": 0.22, "isotope": "17O", "quadrupole_coupling_size_MHz": 8.48, "highest_NQR_line_MHz": 2.52}, "O3": {"Vzz_1e21_V_per_m2": -1.23, "asymmetry": 0.56, "isotope": "17O", "quadrupole_coupling_size_MHz": 0.762, "highest_NQR_line_MHz": 0.217}}}, "ground_state": {"method": "r²SCAN", "program": "dft", "energy_above_hull_meV_per_atom": 0, "magnetic_order": "none"}, "notes_on_the_results": {"notes": ["By Löwdin's projections in the DFT code, Au's d orbitals hold 9.02 electrons, and dxy + dx²−y² − (dxz + dyz)/2 − dz² is −0.58, with z along the axis of Vzz. These counts move charge from anions to cations, so they compare only between sites with like neighbours, and to about 0.03 electron. A positive imbalance makes Vzz more positive, but uneven p orbitals, which aren't counted, often outweigh it.", "The gradient at Au is less sure than the known error says. Those of linear gold(I) were 11 to 38% too small, and those of square-planar gold(III) up to 1.9 mm/s off, most of all where the measured one is near zero.", "Where the asymmetry is near 1, Vzz's sign and axis say little."]}, "run_times": {"this_property": ["r²SCAN single point with electric field gradients (24 atoms, 120 k-points): 30 s on 4 vCPUs (Intel Xeon).", "r²SCAN single point (24 atoms, 120 k-points): 16 s on 16 vCPUs (Intel Xeon).", "Together these used 6.3 vCPU-minutes."]}}